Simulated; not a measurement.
{"formula": "NaSrAmWO6", "space_group": "Cm", "property": "orbital make-up of the electronic states", "method": {"name": "r²SCAN, with Löwdin's projections of the states", "program": "our DFT code", "known_error": "In our tests on 61 crystals, our DFT code and VASP agreed within 0.05 eV on a centre and 1 point on a share nine times in ten, but another choice of orbitals often changes a share by 10 to 60% of itself, and typically moves a centre by 0.1 eV, or by 0.3 for an early metal's d and 0.7 for a metal's p."}, "notes": ["Our DFT code projects the states on free atoms' orbitals, made orthogonal by Löwdin's method, and our own script averages over energy, so counts and shares are approximate.", "A shell's centre is the mean energy of the middle 80% of its filled states, over all its element's atoms, and its marks are the means around their 10% and 90% points. Its count includes its share of the bonds, so a formally empty shell has one too.", "What a shell has below the lowest energy that is counted, as in the 2s bands of N, O and F, is left out, so its count can be short.", "Energies are from the valence-band top, and states are counted down to −12 eV. A shell may have gaps between its marks, so its centre is a mean and needn't be a level. Weight in a distant band can pull a mark far out, and the centre too.", "In reality the 5f states of Am are much changed by spin–orbit coupling and by correlation, which are left out, so their figures are only a rough guide.", "The shares of the highest filled and the lowest empty state are means over any states that are degenerate with them. Those within 0.3 eV can differ, since a flatter band nearby can outweigh that state.", "The rest of the states lies in shells that aren't named, such as most elements' outer s, or in no orbital, as between the atoms. Most metals' empty p shells aren't projected on, so their neighbours' counts and shares take in part of that weight.", "The empty d shell of Sr is projected on for the shares, and not for the counts.", "The d shells of Sr and Am are wide enough to take in part of the neighbours' states, so their weight in the filled states can be too high.", "These states are calculated without spin–orbit coupling, which would split W 5d.", "The remaining notes are on the crystal's structure and ground state.", "Nearly all the compounds of Am from which the hull is built are copies of like elements' compounds, so a missing competing phase is likelier than usual.", "A partly filled 5f shell has several states in r²SCAN, and a calculation can end in one that is up to 0.1 eV per atom above the lowest, with another gap and another ranking of the magnetic orders. An order of the 5f electrons can distort a crystal far more here than it really does: in our tests it strained a cubic one by 3.5%. In our tests against measurement, r²SCAN bound trivalent americium too weakly, by about 0.8 eV for each Am atom, and tetravalent by 0.4. So it can make americium divalent where it really isn't.", "The ground state's moments on americium are the spins alone, without the orbital moments that spin–orbit coupling brings. In trivalent americium, the usual kind, the orbital moment cancels the spin, so americium may really have no moment.", "r²SCAN puts the filled 5f levels of americium too high and the empty ones too low, so the real gap may be much wider than r²SCAN's, as it was by 1.5 to 2 eV in our tests of three dioxides.", "The ground state's two gaps alone don't show whether spin–orbit coupling has inverted the bands.", "With spin–orbit coupling a gap in r²SCAN is usually too narrow, unless the bands are inverted, so it needn't be nearer the real one than the gap without.", "r²SCAN can choose the wrong magnetic order, or give one to a crystal that really has none."], "structure": {"cell": {"a": 9.812, "b": 5.686, "c": 5.777, "beta": 123.88}, "sites": [["Na", "2a", 0, 0, 0], ["Sr", "2a", 0.2467, 0, 0.7337], ["Am", "2a", 0.7516, 0, 0.2777], ["W", "2a", 0.5009, 0, 0.4983], ["O", "2a", 0.2825, 0, 0.1852], ["O", "2a", 0.7185, 0, 0.8416], ["O", "4b", 0.0712, 0.2751, 0.332], ["O", "4b", 0.4419, 0.2488, 0.6496]], "relaxed_in": "r²SCAN", "starting_structure": "a guess, made by putting other elements into another crystal's structure, with its cell estimated from like compounds, by learned potentials and a fit to DFT's volumes"}, "values": {"filled_shells": {"Am 6d": {"electrons_per_atom": 1.1, "centre_eV": -4.17, "lower_mark_eV": -5.9, "upper_mark_eV": -2.3}, "Am 5f": {"electrons_per_atom": 6.2, "centre_eV": -0.69, "lower_mark_eV": -2.4, "upper_mark_eV": -0.1}, "W 5d": {"electrons_per_atom": 3.0, "centre_eV": -5.57, "lower_mark_eV": -6.0, "upper_mark_eV": -4.8}, "O 2p": {"electrons_per_atom": 4.9, "centre_eV": -3.45, "lower_mark_eV": -5.7, "upper_mark_eV": -1.9}}, "shares_within_0.3_eV_of_the_valence_band_top_percent": {"Am 5f": 86, "O 2p": 10, "Am 6d": 1, "W 5d": 1, "the rest": 2}, "shares_within_0.3_eV_of_the_conduction_band_bottom_percent": {"Am 5f": 87, "O 2p": 7, "Am 6d": 3, "W 5d": 1, "the rest": 1}, "shares_of_the_highest_filled_state_percent": {"Am 5f": 82, "O 2p": 14, "Am 6d": 1, "the rest": 3}, "shares_of_the_lowest_empty_state_percent": {"Am 5f": 90, "O 2p": 6, "Am 6d": 3, "W 5d": 1, "the rest": 1}, "other_spins_edge_below_the_valence_band_top_eV": 1.57, "other_spins_edge_above_the_conduction_band_bottom_eV": 1.62, "top_and_bottom_have_opposite_spins": false}, "ground_state": {"method": "r²SCAN", "program": "our DFT code", "energy_above_hull_meV_per_atom": 53, "magnetic_order": "ferromagnetic"}, "notes_on_the_results": {"notes": ["The remaining notes are on the crystal's structure and ground state.", "The crystal's relaxation began in space group F-43m with 10 atoms in the primitive cell, and didn't keep that symmetry."]}, "run_times": {"this_property": ["Our DFT code, r²SCAN single point with density of states, 2 runs (10 atoms, 294 k-points, 12×12×12 k-mesh for the density of states, spin-polarised): 2.1 to 2.8 min each on 16 vCPUs (Intel Xeon).", "Of these, the runs added for the analysis of the shells (methods run: r²SCAN) used 44 vCPU-minutes.", "Of these, the runs added for the analysis of the band edges (methods run: r²SCAN) used 33 vCPU-minutes.", "A calculation may also rest on runs that weren't added for it."]}}